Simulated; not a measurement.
{"material": "amorphous Si₇₁B₂₃Zr₆ oxide", "family": "silicate glasses and oxynitrides", "design": {"base": "Si", "second": "B", "second_percent": 23, "third": "Zr", "third_percent": 6, "fourth": null, "fourth_percent": 0, "nitrogen": 0}, "nominal_atomic_percent": {"B": 7.97, "O": 65.34, "Si": 24.61, "Zr": 2.08}, "method": "One cell of this glass, which learned potentials quenched from the melt and DFT then relaxed. One cell's values scatter about the glass's. Springs kept the hot anions from pairing. So fast a quench leaves more disorder than a real glass has, and the composition may really crystallise or unmix. VASP then calculated the cells in r²SCAN+rVV10 at one k-point, without spin. A cell counts as relaxed if no force is over 0.15 eV/Å. A learned potential proposes how the ions follow a strain or a field, and directions in which it slides are pinned. That can leave one cell's modulus a fifth too high. The moduli are Voigt's averages, an upper bound. Neighbours are counted within 1.32 times the cation's usual distance to its three nearest anions, and their means are over the cations. The mean bond length averages each kind of bond's median. The formation energy is from the elements' crystals and molecules, whose runs had their own cutoff and k-meshes, with no correction. The electrons' responses are plain r²SCAN's. The spectrum is of independent electrons on a finer mesh, with the empty bands raised by HSE06's shift. Tauc's line is fitted where α is 30,000 to 100,000 per cm, and no gap is given where it ends well below the cells' lowest transitions. The index is at 633 nm, from ε∞ in a finite field, with that spectrum's dispersion.", "check_against_measurements": {"summary": "Against measurements on dense films and bulk glasses of oxides and oxynitrides, this method's mean error, and its root-mean-square error in a change, were: density 1% low and 5% (45 cases); Young's modulus 18% low and 21% (29 cases); index 1% high and 3% (34 cases); dielectric constant κ 3% low and 37% (76 cases); Tauc gap 13% low and 23% (31 cases, and 1 with no value). Over amorphous materials of all sorts, they were 1% high and 2% for 50 bond lengths, and 1% high and 13% for 53 coordination numbers. No formation energy or thermal conductivity was compared.", "properties": {"density": {"bar": "met", "least_change_taken_as_resolved": "12%"}, "Young's modulus": {"bar": "missed, with an error in a change of 21% (23% among films), against a bar of 11% and 64% for predicting no change", "least_change_taken_as_resolved": "26%"}, "refractive index": {"bar": "missed, with an error in a change of 4.1% among films, against a bar of 3.5% and 19% for predicting no change", "least_change_taken_as_resolved": "7%"}, "dielectric constant κ": {"bar": "missed, with an error in a change of 37% (45% among films), against a bar of 15% and 90% for predicting no change", "least_change_taken_as_resolved": "57%"}, "Tauc gap": {"bar": "missed, with an error in a change of 23%, against a bar of 9% and 39% for predicting no change", "least_change_taken_as_resolved": "26%"}, "mean bond length": {"bar": "missed, with an error in a change of 2.7% among films, against a bar of 2% and 22% for predicting no change", "least_change_taken_as_resolved": "4%"}, "mean coordination number": {"bar": "missed, with an error in a change of 13% (15% among films), against a bar of 10% and 69% for predicting no change", "least_change_taken_as_resolved": "17%"}}}, "atoms_in_the_cell": {"B": 8, "O": 66, "Si": 25, "Zr": 2}, "density_g_per_cm3": 2.433, "youngs_modulus_gpa": 62.323, "mean_coordination": 3.829, "mean_bond_length_angstrom": 1.604, "formation_energy_ev_per_atom": -2.897, "static_dielectric_constant": 4.424, "refractive_index": 1.525, "tauc_gap_ev": 5.822, "bulk_modulus_gpa": 36.444, "shear_modulus_gpa": 25.648, "electronic_dielectric_constant": 2.297, "hse06_gap_between_levels_at_gamma_ev": 5.714, "failures": [], "structure_from_the_learned_potential": {"cubic_cell_side_angstrom": 11.153, "positions_angstrom": {"B": [[5.423, 8.013, 2.414], [6.586, 6.039, 2.996], [5.98, 9.135, 4.405], [10.451, 2.774, 0.787], [1.644, 5.748, 1.563], [0.209, 2.475, 3.283], [1.55, 10.611, 2.076], [9.697, 1.519, 8.188]], "O": [[6.996, 1.373, 0.879], [8.868, 0.503, 8.564], [2.57, 4.988, 6.629], [7.01, 11.139, 6.646], [7.775, 3.018, 2.88], [5.043, 8.755, 3.478], [10.964, 1.556, 8.669], [8.929, 6.794, 8.912], [0.761, 6.145, 8.086], [4.821, 4.206, 7.605], [3.519, 10.617, 8.791], [4.616, 5.808, 10.901], [2.443, 0.418, 1.843], [2.122, 1.362, 9.972], [6.662, 7.33, 2.565], [5.044, 0.283, 2.29], [1.448, 3.645, 8.712], [0.213, 6.072, 4.683], [0.275, 5.432, 1.922], [10.532, 7.974, 2.447], [4.006, 2.584, 1.61], [10.391, 10.749, 5.802], [9.97, 6.842, 0.153], [3.85, 8.278, 10.035], [11.035, 8.263, 9.398], [6.622, 2.385, 7.718], [9.358, 8.589, 4.908], [4.196, 1.814, 6.636], [0.157, 2.904, 10.89], [1.519, 7.042, 0.95], [3.471, 1.533, 4.014], [6.6, 10.035, 0.571], [1.287, 9.928, 3.279], [6.257, 8.376, 5.497], [7.767, 5.566, 3.65], [9.226, 2.478, 7.322], [7.899, 4.63, 7.992], [0.222, 4.089, 6.408], [11.017, 1.496, 4.175], [4.712, 6.314, 5.98], [5.958, 1.6, 4.777], [6.839, 10.062, 9.065], [9.825, 10.482, 3.151], [6.357, 7.789, 10.445], [8.708, 8.951, 10.496], [4.446, 2.054, 9.171], [2.142, 8.459, 8.097], [0.52, 10.219, 1.19], [4.386, 3.823, 5.036], [8.853, 6.304, 6.264], [9.697, 4.262, 4.334], [2.724, 5.053, 1.743], [8.469, 0.97, 4.664], [6.666, 6.936, 7.621], [11.115, 8.327, 6.777], [6.663, 10.283, 4.198], [4.654, 7.918, 1.324], [8.774, 9.352, 7.397], [4.573, 0.355, 10.976], [0.933, 3.522, 3.821], [6.556, 3.918, 0.71], [9.104, 2.95, 0.6], [10.953, 2.398, 2.005], [4.622, 8.567, 7.499], [7.535, 3.633, 5.566], [5.519, 5.264, 2.883]], "Si": [[9.635, 7.732, 9.993], [4.127, 4.847, 6.283], [8.09, 6.197, 7.691], [3.728, 1.235, 2.429], [7.835, 3.277, 7.142], [7.112, 9.212, 10.435], [0.711, 7.768, 8.097], [1.247, 4.711, 7.511], [5.526, 7.538, 6.666], [7.006, 0.422, 5.086], [9.924, 9.265, 6.263], [5.816, 0.267, 0.87], [7.596, 2.84, 1.23], [5.021, 2.609, 7.807], [3.626, 0.778, 9.741], [8.122, 3.96, 4.109], [9.937, 0.34, 4.426], [4.477, 2.189, 5.08], [11.08, 6.898, 1.286], [7.845, 10.589, 7.913], [10.992, 9.561, 2.549], [4.848, 7.382, 10.938], [3.551, 9.004, 8.632], [0.901, 2.357, 9.566], [0.115, 4.462, 4.841]], "Zr": [[4.637, 4.466, 1.262], [9.508, 6.712, 4.489]]}}, "structure_relaxed_by_dft": {"cubic_cell_side_angstrom": 11.143, "positions_angstrom": {"B": [[5.423, 8.012, 2.398], [6.567, 6.038, 2.993], [5.992, 9.126, 4.387], [10.454, 2.763, 0.799], [1.659, 5.768, 1.591], [0.227, 2.48, 3.298], [1.548, 10.597, 2.061], [9.689, 1.506, 8.17]], "O": [[6.975, 1.391, 0.858], [8.857, 0.493, 8.555], [2.556, 4.967, 6.608], [6.993, 11.115, 6.644], [7.75, 3.003, 2.884], [5.047, 8.767, 3.455], [10.958, 1.549, 8.655], [8.928, 6.79, 8.897], [0.776, 6.145, 8.097], [4.812, 4.201, 7.601], [3.533, 10.616, 8.766], [4.591, 5.795, 10.858], [2.439, 0.418, 1.837], [2.126, 1.355, 9.962], [6.665, 7.329, 2.561], [5.043, 0.286, 2.296], [1.45, 3.637, 8.706], [0.185, 6.082, 4.675], [0.28, 5.437, 1.933], [10.504, 7.978, 2.429], [4.004, 2.578, 1.592], [10.373, 10.73, 5.809], [9.983, 6.816, 0.135], [3.856, 8.277, 10.006], [11.031, 8.27, 9.385], [6.614, 2.368, 7.708], [9.324, 8.584, 4.896], [4.182, 1.813, 6.634], [0.162, 2.886, 10.881], [1.528, 7.064, 0.967], [3.454, 1.538, 4.004], [6.607, 10.022, 0.59], [1.282, 9.905, 3.268], [6.264, 8.348, 5.469], [7.739, 5.55, 3.652], [9.216, 2.457, 7.294], [7.896, 4.61, 8.006], [0.191, 4.11, 6.418], [11.019, 1.496, 4.184], [4.703, 6.308, 5.973], [5.943, 1.59, 4.774], [6.828, 10.048, 9.073], [9.812, 10.487, 3.16], [6.36, 7.77, 10.443], [8.709, 8.936, 10.5], [4.453, 2.055, 9.176], [2.146, 8.462, 8.071], [0.502, 10.216, 1.177], [4.392, 3.816, 5.033], [8.842, 6.283, 6.26], [9.683, 4.248, 4.32], [2.742, 5.076, 1.781], [8.464, 0.99, 4.679], [6.657, 6.919, 7.611], [11.095, 8.302, 6.763], [6.69, 10.27, 4.189], [4.651, 7.896, 1.308], [8.755, 9.325, 7.397], [4.569, 0.337, 10.968], [0.947, 3.53, 3.848], [6.567, 3.955, 0.727], [9.104, 2.946, 0.625], [10.97, 2.416, 2.017], [4.629, 8.569, 7.472], [7.519, 3.636, 5.569], [5.486, 5.28, 2.875]], "Si": [[9.636, 7.724, 9.977], [4.12, 4.841, 6.275], [8.08, 6.177, 7.69], [3.723, 1.234, 2.421], [7.829, 3.265, 7.138], [7.112, 9.196, 10.441], [0.718, 7.767, 8.085], [1.243, 4.708, 7.51], [5.528, 7.53, 6.648], [7.001, 0.422, 5.085], [9.9, 9.242, 6.258], [5.814, 0.266, 0.873], [7.591, 2.847, 1.232], [5.017, 2.604, 7.803], [3.63, 0.774, 9.733], [8.104, 3.948, 4.109], [9.929, 0.353, 4.441], [4.465, 2.183, 5.076], [11.074, 6.898, 1.284], [7.83, 10.569, 7.913], [10.968, 9.561, 2.542], [4.842, 7.37, 10.91], [3.558, 9.004, 8.602], [0.901, 2.346, 9.554], [0.102, 4.469, 4.846]], "Zr": [[4.63, 4.468, 1.245], [9.468, 6.709, 4.476]]}}, "run_times": ["melt and quench on the learned potential PET-MAD-S 1.6 (with VASP's single points, to correct its pressure), 6 runs (98 to 101 atoms): 5,434 to 7,959 s each on 4 vCPUs (AMD EPYC).", "r²SCAN+rVV10 relaxation in VASP, 6 runs (98 to 101 atoms): 257 to 678 s each on 16 vCPUs (AMD EPYC).", "r²SCAN response to a field in VASP, 4 runs (98 to 101 atoms): 942 to 2,380 s each on 16 vCPUs (AMD EPYC, Intel Xeon).", "r²SCAN+rVV10 force constants in VASP, 4 runs (98 to 101 atoms): 467 to 914 s each on 16 vCPUs (AMD EPYC).", "r²SCAN+rVV10 elastic constants in VASP, 6 runs (98 to 101 atoms): 638 to 1,311 s each on 16 vCPUs (AMD EPYC, Intel Xeon).", "HSE06 levels in VASP, 4 runs (98 to 101 atoms): 156 to 249 s each on 16 vCPUs (AMD EPYC).", "r²SCAN optical spectrum in VASP, 4 runs (98 to 101 atoms): 355 to 847 s each on 16 vCPUs (AMD EPYC, Intel Xeon).", "r²SCAN response to a field in VASP (again, by damped steps, as the Born charges had missed their sum rule) (98 atoms): 1,078 s on 16 vCPUs (Intel Xeon)."]}